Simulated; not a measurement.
{"formula": "LaTi2Al20", "space_group": "Fd-3m", "property": "sound speeds, the Debye temperature, and rough estimates of the thermal conductivity", "method": {"name": "Christoffel's equation for sound, starting from the crystal as relaxed in r²SCAN", "program": "dft", "run_in": "r²SCAN", "by_quantity": ["Debye temperature, longitudinal speed of sound, transverse speed of sound: r²SCAN, from the elastic constants"], "in_general": "The elastic constants, from strained cells in the ground state's own method, give the speeds and the Debye temperature. Cahill's model gives the conductivity of a glass, and Slack's formula a rough one for the crystal, with no scattering calculated and the anharmonicity guessed from Poisson's ratio. In our test on 51 measured crystals, with r²SCAN's elastic constants, Slack's was typically off by a factor of 2.6, either way. The ground state's own program gives the stresses. Our own scripts fit the elastic constants to them, and apply the published formulas."}, "structure": {"origin_choice": 2, "cell": {"a": 14.653}, "sites": [["La", "8a", 0.125, 0.125, 0.125], ["Ti", "16d", 0.5, 0.5, 0.5], ["Al", "16c", 0, 0, 0], ["Al", "48f", 0.4873, 0.125, 0.125], ["Al", "96g", 0.0589, 0.0589, 0.3262]], "relaxed_in": "r²SCAN", "starting_structure": "a measured one from the Crystallography Open Database"}, "values": {"longitudinal_sound_speed_of_a_polycrystal_in_km/s": 7.49, "shear_sound_speed_of_a_polycrystal_in_km/s": 4.57, "Debye_mean_of_the_sound_speeds_in_km/s": 5.04, "highest_sound_speed_in_any_direction_in_km/s": 7.69, "lowest_sound_speed_in_any_direction_in_km/s": 4.22, "acoustic_impedance_of_a_polycrystal_in_MRayl": 24.5, "Debye_temperature_from_the_elastic_constants_in_K": 582, "least_lattice_thermal_conductivity_at_300_K_by_Cahill's_model_in_W/(m_K)": 1.13, "lattice_thermal_conductivity_at_300_K_by_Slack's_formula_in_W/(m_K)": null}, "notes_on_the_results": {"notes": ["Sound, from the elastic constants by the DFT code's r²SCAN: in a polycrystal 7.49 km/s lengthwise and 4.57 in shear, from a bulk modulus of 92.6 GPa, a shear modulus of 68.2 GPa and a density of 3.27 g/cm³. Its acoustic impedance is 24.5 MRayl.", "The three waves' speeds in km/s are 7.22, 4.81 and 4.81 along a. Over all directions they range from 4.22 to 7.69.", "Debye temperature: 582 K, from a mean speed of 5.04 km/s, which is over the single crystal's directions and weights the slowest waves most.", "Cahill's model gives 1.13 W/(m K) at 300 K for the conductivity that its lattice would have as a glass, which is roughly the least that it could have.", "In r²SCAN it is a metal, whose electrons carry and scatter heat, so Slack's estimate is left out."]}, "run_times": {"this_calculation": ["r²SCAN relaxation in a fixed cell for the elastic constants, 2 runs (46 atoms, 7×7×7 k-mesh, 5 steps): 2.1 to 2.3 min each on 16 vCPUs (AMD EPYC)."]}}